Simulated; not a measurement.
{"formula": "C7H7N3O2S", "space_group": "P-1", "property": "band gap", "method": {"name": "HSE06, without phonons or spin–orbit coupling, but for the values that name the coupling", "program": "dft", "known_error": ""}, "notes": ["Coordinates of k are in the reciprocal axes of the conventional cell."], "caution": "The crystal's structure or ground state is in some doubt; see the notes after the results.", "structure": {"cell": {"a": 7.244, "b": 8.528, "c": 7.662, "alpha": 72.07, "beta": 71.05, "gamma": 68.16}, "sites": [["C", "2i", 0.1801, 0.233, 0.2247], ["C", "2i", 0.2157, 0.261, 0.0281], ["C", "2i", 0.1925, 0.3517, 0.3052], ["C", "2i", 0.2549, 0.4142, 0.9127], ["C", "2i", 0.236, 0.501, 0.1883], ["C", "2i", 0.2644, 0.5344, -0.007], ["C", "2i", 0.2925, 0.095, 0.7846], ["H", "2i", 0.0981, 0.0706, 0.0435], ["H", "2i", 0.146, 0.1163, 0.3138], ["H", "2i", 0.1708, 0.3285, 0.4563], ["H", "2i", 0.2726, 0.4413, 0.7615], ["H", "2i", 0.2912, 0.6546, 0.9068], ["H", "2i", 0.4678, 0.8905, 0.4426], ["H", "2i", 0.5306, 0.1903, 0.7395], ["O", "2i", 0.2525, 0.5861, 0.4396], ["O", "2i", 0.2898, 0.7568, 0.1635], ["N", "2i", 0.1971, 0.1376, 0.9562], ["N", "2i", 0.2592, 0.6218, 0.2697], ["N", "2i", 0.4549, 0.1466, 0.6825], ["S", "2i", 0.2014, 0.9784, 0.7081]], "relaxed_in": "r²SCAN+rVV10", "starting_structure": "a measured one from the Crystallography Open Database"}, "values": {"band_gap_eV": 2.6, "gap_type": "indirect", "valence_top_at": "Γ", "conduction_bottom_at": "zone-boundary point k = (0, 0, 0.5)", "least_direct_gap_eV": 2.63, "least_direct_gap_at": "zone-boundary point k = (0, 0, 0.5)", "band_gap_with_spin_orbit_eV": 2.6}, "ground_state": {"method": "r²SCAN+rVV10", "program": "dft", "energy_above_hull_meV_per_atom": 325, "band_gap_eV": 1.87, "magnetic_order": "none"}, "notes_on_the_results": {"notes": ["Spin–orbit coupling doesn't change the gap in r²SCAN on this structure, and so is taken not to change HSE06's.", "The remaining notes are on the crystal's structure and ground state.", "Its volume ends 9% smaller and its cell's a ends 11% shorter than in the measured structure from which it began. The calculation leaves out thermal and zero-point expansion."]}, "run_times": {"this_property": ["HSE06 single point with band energies (40 atoms, 36 k-points, bands at 6 k-points): 22 s on 32 vCPUs (AMD EPYC).", "r²SCAN single point, 2 runs (40 atoms): 7 s (36 k-points) and 13 s (100 k-points) on 16 vCPUs (AMD EPYC).", "r²SCAN single point with band energies, 3 runs (40 atoms, 36 k-points): from 7 s (bands at 30 k-points) to 17 s (bands at 125 k-points) on 16 vCPUs (AMD EPYC), summing to 32 s.", "r²SCAN+SOC single point with band energies (40 atoms, 36 k-points, with a search for the band edges over many further k-points): 24 s on 16 vCPUs (AMD EPYC).", "Together these used 32 vCPU-minutes.", "Of these, the runs added for a study of the band edges with spin–orbit coupling (methods run: r²SCAN, r²SCAN+SOC) used 20 vCPU-minutes.", "A calculation may also rest on runs that weren't added for it."]}}